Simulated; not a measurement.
{"formula": "Mg2ZnIn2", "space_group": "Amm2", "property": "Bader charges", "method": {"name": "r²SCAN, with Bader's analysis of the density", "program": "our DFT code", "known_error": "In our tests on over 100 crystals, our DFT code's and VASP's mean charges of an element differed by 0.01 e in the median, and by about 0.3 e at most, in perchlorates, where our DFT code's match a calculation with all the electrons."}, "notes": ["Sites are numbered by element in the order of the structure's list, and are given only where an element's atoms differ by 0.05 e or more.", "A Bader charge is not an oxidation state: in a salt it's usually smaller, and in an alloy it also counts how the atoms share the space.", "Our own script averages the atoms' charges, and gives any maximum of the density on a bond between two like atoms of a non-metal or metalloid to those atoms.", "Electrons between the atoms, as in an electride, count as an atom's unless the density has a maximum there."], "structure": {"cell": {"a": 3.193, "b": 4.415, "c": 15.169}, "sites": [["Mg", "2a", 0, 0, 0], ["Mg", "2a", 0, 0, 0.2208], ["Zn", "2b", 0.5, 0, 0.4232], ["In", "2b", 0.5, 0, 0.6093], ["In", "2b", 0.5, 0, 0.8177]], "relaxed_in": "r²SCAN", "starting_structure": "a calculated one from the Alexandria database"}, "values": {"mean_charges_e": {"Mg": 1.47, "Zn": -0.77, "In": -1.08}, "charges_of_unlike_sites_e": {"In1": -1.19, "In2": -0.97}, "mean_basin_volumes_Å3": {"Mg": 7.9, "Zn": 24.1, "In": 33.5}}, "ground_state": {"method": "r²SCAN", "program": "our DFT code", "energy_above_hull_meV_per_atom": 69, "magnetic_order": "none"}, "run_times": {"this_property": ["Our DFT code, r²SCAN single point with Bader charges (5 atoms, 864 k-points): 26 s on 4 vCPUs (AMD EPYC)."]}}